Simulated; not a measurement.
{"formula": "CaPd5Ga7", "space_group": "Imm2", "property": "plasma frequency and Fermi velocity", "method": {"name": "r²SCAN", "program": "The DFT code and BoltzTraP2 26.3.1", "known_error": "In our tests on 28 metals, its plasma frequencies missed the measured ones by 13% in the median and were mostly too high, most of all in the magnets Fe and FeSn, at 1.7 and 2.6 times the measured."}, "notes": ["BoltzTraP2 interpolated the bands from 3084 irreducible k-points. The sums over the Fermi surface are at 300 K, without spin–orbit coupling. The plasma frequency is Drude's, unscreened. All electrons are taken to have one mean free path λ, which isn't calculated. Correlations that make electrons heavier are left out."], "structure": {"cell": {"a": 5.488, "b": 9.121, "c": 8.54}, "sites": [["Ca", "2a", 0, 0, 0], ["Pd", "2b", 0, 0.5, 0.269], ["Pd", "8e", 0.2484, 0.2699, 0.7474], ["Ga", "2a", 0, 0, 0.364], ["Ga", "2a", 0, 0, 0.6539], ["Ga", "2b", 0, 0.5, 0.743], ["Ga", "4d", 0, 0.3052, 0.4879], ["Ga", "4d", 0, 0.3451, 0.016]], "relaxed_in": "r²SCAN", "starting_structure": "a calculated one from the Alexandria database"}, "values": {"plasma_frequency_eV": 3.67, "rms_fermi_velocity_1e5_m_per_s": 4.7, "resistivity_times_mean_free_path_1e-16_ohm_m2": 19.1, "lowest_plasma_frequency_eV": 3.02, "highest_plasma_frequency_eV": 4.57, "resistivity_times_mean_free_path_along_best_axis_1e-16_ohm_m2": 13.9, "resistivity_times_mean_free_path_along_worst_axis_1e-16_ohm_m2": 24.3}, "ground_state": {"method": "r²SCAN", "program": "dft", "energy_above_hull_meV_per_atom": 76, "magnetic_order": "none"}, "notes_on_the_results": {"notes": ["The plasma frequency is 4.57 eV along c, 3.21 along a and 3.02 along b, with a root mean square of 3.67. On their own k-mesh, these sums have 0.38 states per eV and atom at the Fermi level.", "The resistivity times λ is 13.9 × 10⁻¹⁶ Ω m² along c, 22.7 along a and 24.3 along b, with a harmonic mean of 19.1."]}, "run_times": {"this_property": ["r²SCAN single point with band energies, 11 runs (13 atoms, 256 k-points): from 21 s (bands at 195 k-points) to 2.0 min (bands at 1,028 k-points) on 16 vCPUs (Intel Xeon), summing to 11 min.", "BoltzTraP2, band interpolation and Boltzmann transport, 5 runs (13 atoms, 5 bands): from 3 s (71 irreducible k-points) to 55 s (3,084 irreducible k-points) on 4 vCPUs (AMD EPYC), summing to 73 s.", "Together these used 3.1 vCPU-hours."]}}